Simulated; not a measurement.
{"formula": "YbAcS3", "space_group": "Cmcm", "property": "band gap", "method": {"name": "HSE06, without phonons or spin–orbit coupling", "program": "dft", "known_error": "We have no test on such magnets, and in our tests on 44 magnetic insulators of 3d metals HSE06 missed the measured gap by 0.7 eV on average."}, "notes": ["Whether the gap is direct is judged in the zone of the magnetic cell, which is twice as large as the crystal's primitive cell and folds its bands.", "HSE06 with spin–orbit coupling isn't set up here for magnets.", "Spin–orbit coupling, which is left out, splits a partly filled f shell, and may change this gap markedly.", "The remaining notes are on the crystal's structure and ground state.", "r²SCAN binds trivalent Yb too weakly, by about 0.6 eV for each Yb atom beyond its usual error, and divalent YbCl₂ by 0.4, in our tests against measurement. It also puts Yb's filled 4f levels too high, which narrows the gap of a compound of divalent Yb or closes it.", "r²SCAN can choose the wrong magnetic order, or give one to a crystal that really has none."], "values": {"band_gap_eV": 1.8, "gap_type": "indirect", "least_direct_gap_eV": 1.84, "band_gap_with_spin_orbit_eV": null, "sizes_of_the_largest_moments_within_atomic_spheres_μB": {"Yb": 0.97}}, "structure": {"cell": {"a": 4.046, "b": 12.727, "c": 9.756}, "sites": [["Yb", "4a", 0, 0, 0], ["Ac", "4c", 0, 0.2545, 0.25], ["S", "4c", 0, 0.9245, 0.25], ["S", "8f", 0, 0.3606, 0.5592]], "relaxed_in": "r²SCAN", "starting_structure": "a guess, made by putting other elements into another crystal's structure, and relaxing or resizing it with learned potentials"}, "ground_state": {"method": "r²SCAN", "program": "dft", "energy_above_hull_meV_per_atom": 8, "band_gap_eV": 0.05, "band_gap_with_spin_orbit_eV": 0.0, "magnetic_order": "antiferromagnetic"}, "run_times": {"this_property": ["HSE06 single point with band energies, 2 runs (20 atoms, 8 k-points, spin-polarised): 7.4 min (bands at 4 k-points) and 24 min (bands at 5 k-points) on 32 vCPUs."]}}